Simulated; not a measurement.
{"formula": "NbVIr2", "space_group": "P4/mmm", "property": "Mössbauer parameters", "of": {"nucleus": "193Ir"}, "method": {"name": "r²SCAN", "program": "dft", "known_error": "These runs use the DFT code's usual PAW data, as the ground state did."}, "notes": ["The hyperfine field rests on the calculated magnetic order, leaves out its orbital and dipolar parts, which can be as large, and isn't given as a value. It has hardly been tested at this nucleus, and may be several times off.", "Spin–orbit coupling is left out, which can move the gradients at and beside Ir. In our tests it moved some heavy elements' by next to nothing, and Bi's in Bi₂Se₃ by over half.", "The gradients are those of the magnetic state, whose order, uneven filling of the orbitals or slight distortion can give a site a gradient or an asymmetry that the structure's symmetry forbids.", "A range runs over a site's atoms, which the magnetic state makes differ.", "The remaining notes are on the crystal's structure and ground state.", "r²SCAN can give a metal moments that are too large, or that the real one lacks, and can choose the wrong order."], "caution": "The crystal's structure or ground state is in some doubt; see the notes after the results.", "values": {"sites": {"Ir": {"isomer_shift_mm_per_s": {"from": 1.14, "to": 1.25}, "quadrupole_splitting_mm_per_s": {"from": 0.85, "to": 1.14}, "Vzz_1e21_V_per_m2": {"from": 5.39, "to": 7.41}, "asymmetry": {"from": 0.07, "to": 0.4}, "Vzz_axis": "along c", "contact_hyperfine_field_T": null}}}, "structure": {"cell": {"a": 2.827, "c": 7.396}, "sites": [["Nb", "1a", 0, 0, 0], ["V", "1b", 0, 0, 0.5], ["Ir", "2h", 0.5, 0.5, 0.2736]], "relaxed_in": "r²SCAN", "starting_structure": "a calculated one from the Alexandria database"}, "ground_state": {"method": "r²SCAN", "program": "dft", "energy_above_hull_meV_per_atom": 8, "magnetic_order": "antiferromagnetic"}, "notes_on_the_results": {"notes": ["The parameters are for atoms at rest. Velocities are for the γ ray of 73 keV. The splitting has the sign of eQVzz, for the ground level's tabulated quadrupole moment Q of +751 mb (Stone, IAEA, INDC(NDS)-0833, 2021).", "At Ir the calculation gives a contact hyperfine field of size 0.0 to 18.1 T.", "By Löwdin's projections in the DFT code, Ir's d orbitals hold 7.92 electrons, and dxy + dx²−y² − (dxz + dyz)/2 − dz² is −0.02, with z along the axis of Vzz. These counts move charge from anions to cations, so they compare only between sites with like neighbours, and to about 0.03 electron. A positive imbalance makes Vzz more positive, but uneven p orbitals, which aren't counted, often outweigh it.", "The isomer shift is against Ir metal, from the density at the nucleus by a straight line that is fitted to the measured shifts of 7 sites. So few sites make the known error itself unsure, and five of them are complex ions, which we calculated in salts of our own choice.", "The remaining notes are on the crystal's structure and ground state.", "In its magnetic order, a distortion shifts atoms by up to 0.04 Å, which is averaged out in the structure that is given."]}, "run_times": {"this_property": ["r²SCAN single point with electric field gradients (16 atoms, 768 k-points, spin-polarised): 4.0 min on 16 vCPUs (Intel Xeon).", "r²SCAN single point with electric field gradients on a coarser k-mesh as a check (16 atoms, 390 k-points, spin-polarised): 2.0 min on 16 vCPUs (Intel Xeon).", "r²SCAN single point (16 atoms, 864 k-points, spin-polarised): 1.8 min on 16 vCPUs (AMD EPYC).", "Together these used 2.1 vCPU-hours."]}}